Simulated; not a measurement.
{"formula": "SnCN2", "space_group": "P6_3/mmc", "property": "band gap", "method": {"name": "HSE06, without phonons or spin–orbit coupling, but for the values that name the coupling", "program": "dft"}, "notes": ["HSE06's band edges were sought on its k-mesh, at points where the ground state's bands lie at or near their edges, and where its own levels pointed to a narrower gap. So a place that symmetry doesn't fix is usually taken from those bands, and is only rough.", "The change that spin–orbit coupling makes to the gap is from HSE06 made self-consistent with it.", "Coordinates of k are in the reciprocal axes of the conventional cell."], "caution": "The crystal's structure or ground state is in some doubt; see the notes after the results.", "structure": {"cell": {"a": 3.895, "c": 10.003}, "sites": [["Sn", "2a", 0, 0, 0], ["C", "2c", "1/3", "2/3", 0.25], ["N", "4f", "1/3", "2/3", 0.127]], "relaxed_in": "r²SCAN", "starting_structure": "a calculated one from the Materials Project"}, "values": {"band_gap_eV": 0.41, "gap_type": "indirect", "valence_top_at": "K", "conduction_bottom_at": "Γ", "least_direct_gap_eV": 2.2, "least_direct_gap_at": "near k = (0.32, 0.32, 0)", "band_gap_with_spin_orbit_eV": 0.39, "least_direct_gap_with_spin_orbit_eV": 2.06}, "ground_state": {"method": "r²SCAN", "program": "dft", "energy_above_hull_meV_per_atom": 277, "band_gap_eV": 0.0, "band_gap_with_spin_orbit_eV": 0.0, "magnetic_order": "none"}, "notes_on_the_results": {"notes": ["The remaining notes are on the crystal's structure and ground state.", "Another structure of this formula, one from the Materials Project in space group R-3m, lies 19 meV per atom below the crystal.", "The ground state's bands, in r²SCAN, touch or overlap only slightly, and that functional can close a real gap."], "on_the_method": {"known_error": "In our tests on 27 semiconductors to which it gave under 1 eV, HSE06 missed the measured gap by 0.2 eV on average."}}, "run_times": {"this_property": ["HSE06 single point with band energies, 2 runs (8 atoms): 9 s (50 k-points, bands at 2 k-points) and 15 s (147 k-points, bands at 4 k-points) on 16 vCPUs (AMD EPYC).", "HSE06+SOC single point with band energies (8 atoms, 50 k-points, bands at 2 k-points): 41 s on 16 vCPUs (AMD EPYC).", "Together these used 17 vCPU-minutes."]}}